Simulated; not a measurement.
{"material": "amorphous Fe₃₇Ni₃₆B₁₂Si₁₀Cr₅", "nominal_atomic_percent": {"B": 12.0, "Cr": 5.0, "Fe": 37.0, "Ni": 36.0, "Si": 10.0}, "how_its_cells_were_made": "The learned potential PET-OMat-S 1.0 cooled 6 melts of about 100 atoms (starting temperature 2600 to 3000 K) at 72 to 82 K/ps, with its pressure corrected to DFT's, to 45% of their starting temperature, and then to 300 K in a few ps. VASP, in r²SCAN at one k-point, with collinear spin from a ferromagnetic start, then relaxed each glass's atoms and volume at 0 K. So fast a quench leaves more disorder than a real glass has, and the composition may really crystallise or unmix.", "cell": "Number 1 of 5. One cell's values scatter about the glass's.", "atoms_in_the_cell": {"B": 12, "Cr": 5, "Fe": 37, "Ni": 36, "Si": 10}, "structure": {"method": "A learned potential's quench, relaxed in r²SCAN by VASP.", "cubic_cell_side_angstrom": 10.258, "positions_angstrom": {"B": [[6.89, 4.19, 3.33], [3.77, 9.98, 8.55], [2.65, 7.54, 5.44], [7.87, 9.26, 6.25], [4.02, 4.84, 7.47], [0.81, 4.92, 5.94], [2.91, 4.15, 3.89], [9.14, 8.08, 6.84], [1.72, 6.75, 2.15], [2.11, 7.22, 8.96], [3.99, 8.71, 5.64], [2.7, 2.2, 6.57]], "Cr": [[0.13, 2.86, 1.75], [8.28, 6.23, 2.41], [2.52, 8.68, 7.3], [1.69, 0.81, 3.01], [8.48, 7.76, 4.8]], "Fe": [[10.16, 9.69, 4.12], [5.42, 9.06, 7.36], [5.94, 1.84, 0.4], [3.41, 5.47, 2.4], [4.43, 1.73, 2.22], [1.94, 5.95, 4.35], [0.96, 3.57, 4.19], [9.5, 1.85, 3.95], [7.37, 5.58, 4.78], [3.33, 5.6, 9.21], [6.03, 4.0, 1.48], [1.87, 0.92, 8.04], [2.84, 4.19, 5.91], [7.82, 0.21, 4.38], [5.87, 6.03, 2.86], [1.84, 4.5, 0.51], [10.23, 7.6, 2.9], [3.23, 2.11, 4.52], [2.16, 9.25, 9.65], [9.82, 5.76, 4.45], [6.06, 8.73, 4.88], [9.42, 0.42, 1.96], [4.92, 3.81, 3.87], [4.3, 6.88, 6.8], [9.38, 4.81, 0.37], [4.86, 2.71, 6.36], [3.33, 1.46, 10.09], [8.95, 7.92, 0.48], [5.77, 5.92, 8.54], [7.32, 2.06, 2.53], [1.06, 9.09, 1.51], [5.53, 4.99, 6.08], [7.17, 5.92, 0.39], [3.87, 0.46, 6.36], [8.54, 2.13, 0.34], [7.27, 3.89, 9.57], [0.84, 3.15, 6.99]], "Ni": [[6.61, 0.65, 6.41], [7.61, 10.0, 0.4], [6.49, 7.97, 1.35], [3.37, 9.9, 1.52], [9.22, 3.94, 8.3], [1.07, 1.35, 5.51], [2.0, 6.23, 7.0], [2.08, 9.56, 5.14], [8.24, 9.22, 8.3], [6.05, 10.15, 2.39], [4.03, 3.67, 0.4], [5.0, 1.3, 8.33], [0.82, 5.29, 8.76], [4.05, 9.98, 3.91], [0.59, 7.77, 5.59], [2.49, 8.16, 3.3], [9.58, 6.08, 6.77], [8.8, 3.98, 3.23], [0.27, 7.88, 8.37], [9.49, 1.42, 8.43], [8.49, 6.47, 8.82], [5.19, 9.81, 10.12], [0.76, 6.83, 0.34], [9.17, 3.81, 5.77], [2.55, 3.11, 2.27], [4.38, 6.96, 4.42], [10.22, 9.85, 6.82], [2.85, 3.32, 8.35], [7.13, 7.3, 6.83], [4.17, 7.9, 9.05], [1.02, 1.08, 0.36], [5.21, 3.65, 8.6], [7.08, 2.92, 4.92], [0.49, 5.24, 2.35], [7.27, 2.75, 7.36], [3.05, 7.48, 0.87]], "Si": [[0.76, 2.94, 9.4], [7.59, 5.01, 7.16], [10.04, 9.77, 9.64], [5.61, 1.27, 4.36], [8.91, 1.49, 6.22], [6.63, 8.01, 9.33], [4.62, 8.21, 2.48], [8.08, 8.88, 2.65], [7.15, 0.96, 8.76], [4.91, 6.14, 0.6]]}}, "density": {"method": "The volume that VASP's r²SCAN gave after the learned potential's quench.", "known_error": "Against 31 measured amorphous metals it was 3% high on average, and its root-mean-square error in a change was 9%.", "g_per_cm3": 7.46}}